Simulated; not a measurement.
{"formula": "Gd2O3", "space_group": "Ia-3", "property": "relaxed structure and ground state", "method": {"name": "r²SCANh", "program": "dft", "in_general": "The crystal is relaxed with density functional theory in a plane-wave PAW code, using r²SCANh, a hybrid of r²SCAN with a tenth of exact exchange, with spin. DFT starts from a learned potential's guess (PET-MAD or PET-OMat) where that lies near the starting structure, and from the starting structure too where the guess goes far. A few collinear magnetic orders are tried wherever a moment survives, and the relaxation keeps the starting symmetry unless such an order lowers it. All this is at 0 K, for perfectly ordered crystals, without zero-point energy, spin–orbit coupling, a Hubbard U or long-range dispersion forces. Here r²SCAN relaxes each crystal first and searches its magnetic orders. r²SCANh then relaxes it again on a coarser k-mesh, and its energy is corrected to the usual mesh by the change that r²SCAN shows between the two. That leaves an error of about 2 meV per atom in an insulator, and up to 20 in a metal. Where both functionals give a crystal no moments and a gap of over 0.15 eV, and r²SCAN shows that the coarser mesh displaces its structure, that is corrected in the same way."}, "values": {"volume_Å3_per_atom": 15.72, "density_g_per_cm3": 7.66, "formation_energy_eV_per_atom": -3.726, "band_gap_eV": 4.87, "least_direct_gap_eV": 4.9, "magnetic_order": "ferrimagnetic", "net_spin_moment_μB_per_formula_unit": 0.0, "largest_atomic_spin_moment_μB": 6.88}, "structure": {"cell": {"a": 10.793}, "sites": [["Gd", "8a", 0, 0, 0], ["Gd", "24d", 0.2814, 0, 0.25], ["O", "48e", 0.0993, 0.1408, 0.6293]], "relaxed_in": "r²SCANh", "starting_structure": "a measured one from the Crystallography Open Database", "before_relaxation": {"space_group": "Ia-3", "cell": {"a": 10.811}, "sites": [["Gd", "8a", 0, 0, 0], ["Gd", "24d", 0.2793, 0, 0.25], ["O", "48e", 0.0986, 0.139, 0.624]]}}, "measured": ["Measured at 293 K: a = 10.811 Å (Delacotte et al., Chemistry of Materials, 2022; COD 4004084). The relaxed volume is 0.5% smaller. In the measured cell, the relaxed fractional coordinates put every atom within 0.07 Å of its measured place."], "notes_on_the_results": {"notes": ["Relaxed Gd₂O₃: space group Ia-3, 40 atoms in the primitive cell, 15.72 Å³ per atom, 7.66 g/cm³", "Neighbours: Gd1 has 6 O at 2.32 Å [GdO₆ octahedron, angles 79 to 101°]. Gd2 has 6 O (2 at 2.29, 2 at 2.30 and 2 at 2.38 Å). O has 4 Gd at 2.29 to 2.38 Å. The shortest Gd–Gd distance is 3.58 Å.", "Formation energy: −3.726 eV per atom, from ferromagnetic hcp Gd (space group P6_3/mmc) and O₂ molecules.", "Magnetism: undecided, since the lowest states are too close to rank with confidence. One has a net moment of 3.5 μB per formula unit, and the results here are for another, which is ferrimagnetic, with no net moment. That doubt is from r²SCAN's search. Its opposed Gd moments are equal, as in an antiferromagnet, and it counts as ferrimagnetic only because no symmetry relates their sites. Spins are opposed in 2/3 of the Gd1–Gd2 pairs at 3.58 Å and in 2/3 of the Gd2–Gd2 pairs at 3.60 Å. The moments within atomic spheres, whose radii are about 0.4 of each atom's shortest bond and so grow with it, are Gd1 6.88; Gd2 6.87 and −6.87 μB. r²SCAN searched the magnetic orders from 54 collinear starts, and its best with opposed spins was then relaxed in r²SCANh, as were parallel spins. In r²SCANh it lies 3.5 meV per Gd below them. In r²SCAN itself, the best order with opposed spins lies 5.0 meV per Gd below parallel spins.", "r²SCAN had relaxed the crystal to 15.75 Å³ per atom.", "Band gap (r²SCANh): 4.87 eV, indirect, from H to Γ. Both edges belong to the spin of the positive moments. The least direct gap within one spin is 4.90 eV, at Γ. On this structure r²SCAN's gap is 3.91 eV, and its least direct gap within one spin is 3.96 eV."]}, "run_times": {"this_calculation": ["The learned potential PET-OMat, first guess at the structure, which DFT may not use (40 atoms): 10 s on 4 vCPUs (AMD EPYC).", "r²SCAN single point, 60 runs (spin-polarised): from 7 s to 2.6 min (both of those: 40 atoms, 3×3×3 k-mesh, light settings) on 16 vCPUs, summing to 23 min.", "r²SCAN single point, 3 runs (40 atoms, spin-polarised): from 20 s (16 k-points, light settings) to 54 s (2×2×2 k-mesh) on 4 vCPUs, summing to 1.9 min.", "r²SCAN relaxation (40 atoms, 3×3×3 k-mesh, spin-polarised, 5 steps): 13 s on 16 vCPUs (AMD EPYC).", "r²SCANh single point, 2 runs (40 atoms, 2×2×2 k-mesh, spin-polarised): 30 to 46 s each on 32 vCPUs (AMD EPYC).", "r²SCANh single point (40 atoms, 2×2×2 k-mesh, spin-polarised): 48 s on 16 vCPUs (AMD EPYC).", "PBEsol+U single point, 2 runs (40 atoms, 2×2×2 k-mesh, spin-polarised): 48 to 50 s each on 4 vCPUs (Intel Xeon).", "r²SCANh single point, 2 runs (40 atoms, 2×2×2 k-mesh, spin-polarised): 2.9 to 5.5 min each on 32 vCPUs (AMD EPYC).", "r²SCANh relaxation, 2 runs (40 atoms, 2×2×2 k-mesh, spin-polarised, 4 steps): 73 to 91 s each on 32 vCPUs (AMD EPYC).", "r²SCAN single point with band energies, 2 runs (40 atoms, 4×4×4 k-mesh, spin-polarised): 44 s (bands at 22 k-points) and 2.8 min (bands at 65 k-points) on 16 vCPUs (AMD EPYC).", "Together these used 14 vCPU-hours."]}}